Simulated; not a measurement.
{"formula": "RhPtGe", "space_group": "F-43m", "property": "relaxed structure and formation energy", "method": {"name": "r²SCAN", "program": "our DFT code", "known_error": "On alloys and other crystals with few anions or none in our tests, it missed measured formation enthalpies by 0.05 eV per atom and volumes by 1.5% on average. Its competing phases and elements may have used any of our builds. Put on one zero, their energies agreed within 0.13 meV per atom in nine of ten, but about one magnetic run in fifty ended in another state."}, "notes": ["A learned potential took the relaxation's first steps, and DFT finished it. No distortion of lower symmetry was looked for, except any that an order of spins or orbitals brings, so the crystal may be unstable against one.", "The values with spin–orbit coupling rest on a further run, with no atom moved. All the others leave it out. In our tests on six compounds, our DFT code and VASP differed by 0.01 eV per atom on average in the coupling's effect on the formation energy.", "The hull is built from a list of measured and predicted phases of these elements, in the same method. Most of those were relaxed by a learned potential and then loosely by DFT, which in a few left the potential's cell as it was.", "In our tests the cohesive energies of 22 transition metals missed by 0.4 eV per atom on average, and a compound carries its elements' errors in proportion.", "The states at the Fermi level are averaged over about 0.1 eV.", "The formation energy is relative to fcc Rh, fcc Pt and diamond Ge.", "Our list of phases has no other structure of this formula, so none was compared."], "values": {"formation_energy_eV_per_atom": -0.507, "energy_above_hull_meV_per_atom": 0, "cohesive_energy_eV_per_atom": 5.51, "band_gap_eV": 0.0, "states_at_fermi_level_per_eV_per_atom": 0.35, "unenhanced_sommerfeld_coefficient_mJ_per_K2_per_mol_of_atoms": 0.82, "density_g_per_cm3": 12.93, "volume_Å3_per_atom": 15.86, "magnetic_order": "none", "formation_energy_with_spin_orbit_eV_per_atom": -0.484, "band_gap_with_spin_orbit_eV": 0.0, "states_at_fermi_level_with_spin_orbit_per_eV_per_atom": 0.35, "dimensions_of_bonding": 3, "is_polar": false, "nearest_neighbours_Å": {"Pt–Ge": 2.49, "Rh–Ge": 2.49}, "neighbours": {"Rh": "4 Ge at 2.49 Å and 6 Pt at 2.88 Å", "Pt": "4 Ge at 2.49 Å and 6 Rh at 2.88 Å", "Ge": "4 Pt at 2.49 Å and 4 Rh at 2.49 Å"}, "lowest_mixture_of_other_formulas": [{"formula": "Pt2Ge", "space_group": "I4/mmm", "share_of_atoms": 0.5, "formation_energy_eV_per_atom": -0.428, "structure_is_by_analogy": true}, {"formula": "Rh2Ge", "space_group": "Pnma", "share_of_atoms": 0.5, "formation_energy_eV_per_atom": -0.468, "structure_is_from": "the Materials Project"}], "energy_above_that_mixture_meV_per_atom": -59}, "structure": {"cell": {"a": 5.753}, "sites": [["Rh", "4a", 0, 0, 0], ["Pt", "4b", 0.5, 0.5, 0.5], ["Ge", "4c", 0.25, 0.25, 0.25]], "relaxed_in": "r²SCAN", "before_relaxation": {"source": "a calculated one from the Open Quantum Materials Database", "space_group": "F-43m", "cell": {"a": 5.808}, "sites": [["Rh", "4a", 0, 0, 0], ["Pt", "4b", 0.5, 0.5, 0.5], ["Ge", "4c", 0.25, 0.25, 0.25]]}}, "notes_on_the_results": {"notes": ["The relaxed crystal is itself among the listed phases, one from OQMD.", "No lower state came from starting with parallel spins."]}, "run_times": {"relaxation_and_ground_state": ["The learned potential PET-MAD, first guess at the structure, which DFT may not use (3 atoms): 11 s on 4 vCPUs (Intel Xeon).", "Our DFT code, r²SCAN single point, 4 runs (3 atoms): from 5 s to 6 s (both of those: 9×9×9 k-mesh, spin-polarised, light settings) on 4 vCPUs (AMD EPYC), summing to 22 s.", "Our DFT code, r²SCAN relaxation, 2 runs (3 atoms): 7 s (9×9×9 k-mesh, 5 steps) and 15 s (16×16×16 k-mesh, 3 steps) on 4 vCPUs (AMD EPYC).", "Our DFT code, r²SCAN single point with band energies (3 atoms, 1,024 k-points, bands at 145 k-points): 9 s on 4 vCPUs (AMD EPYC).", "Our DFT code, r²SCAN single point with density of states (3 atoms, 14×14×14 k-mesh): 12 s on 4 vCPUs (AMD EPYC).", "Our DFT code, r²SCAN+SOC single point with density of states (3 atoms, 14×14×14 k-mesh): 24 s on 4 vCPUs (AMD EPYC).", "Together these used 6.7 vCPU-minutes."]}}